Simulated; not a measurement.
{"material": "amorphous Sb₄₄S₅₆", "nominal_atomic_percent": {"S": 56.0, "Sb": 44.0}, "how_its_cells_were_made": "A learned potential (a NEP) cooled 6 melts of about 100 atoms (starting temperature 1200 K) at 0.7 K/ps, under 0.3 GPa, and another, PET-MAD, annealed them. VASP, in r²SCAN+rVV10 without spin, then relaxed each glass's atoms and volume at 0 K. The melts were cooled under a load, which was chosen to bring six trial glasses near their measured densities. So fast a quench leaves more disorder than a real glass has, and the composition may really crystallise or unmix.", "cell": "Number 5 of 6. One cell's values scatter about the glass's.", "atoms_in_the_cell": {"S": 56, "Sb": 44}, "structure": {"method": "A learned potential's quench, last relaxed in r²SCAN+rVV10 by our DFT code.", "cubic_cell_side_angstrom": 14.151, "positions_angstrom": {"S": [[6.79, 9.66, 6.42], [1.04, 13.14, 11.22], [1.85, 8.07, 13.56], [5.25, 2.4, 0.41], [8.84, 10.06, 9.27], [1.57, 3.46, 5.16], [13.84, 2.76, 2.4], [0.29, 9.35, 2.19], [9.47, 12.24, 2.64], [6.52, 5.06, 7.02], [3.52, 11.62, 2.85], [10.04, 12.2, 6.16], [6.15, 9.48, 3.13], [4.93, 13.81, 5.38], [4.67, 6.29, 11.99], [10.77, 1.0, 4.46], [12.21, 0.37, 1.09], [9.4, 13.82, 11.41], [12.45, 11.45, 0.22], [12.39, 0.46, 9.17], [1.67, 11.99, 5.84], [9.66, 3.61, 10.32], [7.22, 13.01, 8.65], [11.78, 3.72, 7.3], [5.8, 9.34, 13.67], [3.03, 8.62, 4.62], [6.91, 2.12, 10.01], [4.21, 7.26, 7.74], [8.16, 7.06, 11.22], [8.8, 7.8, 1.38], [12.21, 9.16, 7.54], [5.16, 13.34, 11.62], [0.84, 6.48, 7.22], [9.36, 6.7, 7.2], [1.98, 0.56, 8.2], [3.79, 2.56, 10.79], [2.86, 0.67, 2.36], [12.09, 11.35, 10.21], [1.38, 6.16, 2.65], [5.28, 10.35, 9.49], [12.18, 6.28, 9.72], [1.54, 2.27, 13.73], [1.58, 8.0, 10.19], [13.59, 0.48, 5.64], [0.98, 4.72, 11.13], [1.91, 11.78, 0.15], [6.71, 4.7, 3.38], [11.35, 9.45, 3.99], [11.85, 3.6, 13.51], [8.87, 1.23, 0.98], [7.8, 4.21, 13.48], [7.64, 1.56, 6.58], [12.12, 7.38, 13.02], [9.71, 10.07, 12.99], [11.83, 6.23, 2.17], [4.56, 6.28, 1.37]], "Sb": [[8.99, 4.1, 4.06], [8.82, 0.71, 9.22], [11.1, 8.82, 0.65], [9.66, 5.18, 12.21], [0.11, 11.8, 1.85], [2.05, 8.51, 7.91], [1.9, 0.3, 5.72], [3.68, 9.22, 2.28], [5.27, 2.94, 7.01], [1.34, 2.27, 11.28], [10.35, 13.06, 0.47], [12.08, 3.8, 9.7], [4.07, 11.46, 5.23], [7.69, 9.92, 0.96], [13.18, 5.58, 0.21], [2.93, 5.85, 13.67], [4.05, 4.72, 9.15], [3.43, 0.72, 14.09], [1.55, 12.37, 8.89], [8.86, 4.16, 7.0], [13.28, 2.83, 4.84], [6.95, 11.72, 10.76], [13.72, 9.11, 4.55], [11.06, 2.51, 1.5], [4.42, 6.66, 5.31], [1.31, 4.47, 8.56], [6.3, 6.86, 13.77], [3.08, 9.25, 11.75], [8.35, 1.3, 4.26], [11.97, 13.53, 11.32], [7.05, 7.84, 4.78], [2.0, 3.72, 2.71], [5.07, 0.51, 9.55], [6.86, 8.61, 8.65], [13.53, 6.21, 4.03], [10.04, 8.63, 10.92], [0.73, 10.92, 12.32], [4.87, 3.26, 4.13], [11.81, 6.55, 7.28], [11.34, 12.73, 4.16], [12.85, 12.42, 8.1], [5.28, 0.57, 3.09], [7.3, 1.81, 13.21], [10.19, 9.7, 6.23]]}}, "density": {"method": "The volume that VASP's r²SCAN+rVV10 gave after the learned potential's quench.", "known_error": "It was about 4% under the measured density in 32 chalcogenide glasses and films.", "g_per_cm3": 4.19}, "thermal_conductivity": {"method": "Calculated by the harmonic theory of Allen and Feldman, in r²SCAN+rVV10 without spin, by our plane-wave PAW DFT code. That relaxed the cell's atoms again at its volume, to 0.003 eV/Å, and found its force constants by perturbation theory, at 300 eV and Γ. They were interpolated to 4×4×4 wavevectors, with the long-ranged forces of the Born charges. A mode's diffusivity sums its couplings to the others by the heat flux, and we gave that sum's delta function a Gaussian's standard deviation of 0.45 meV, which is four spacings of the lower half of the modes. The modes have Bose–Einstein statistics, and the structure is frozen at every temperature. Anharmonicity, the long free paths of sound waves, any electrons' heat and a film's interfaces are left out.", "known_error": "It usually reads low, and it failed its check on changes. For about 35 chalcogenide glasses and films at room temperature, it gave a median of about 0.75 of the measured value, and 0.6 to 1.15 for eight in ten. Most bulk selenides read about 0.7, as did Ge₂Sb₂Te₅, the best-measured film, while one laboratory's films and two Te-rich glasses mostly read high. It followed the changes among bulk Ge–Ga–Se glasses, but among like tellurides it did worse than assuming none. Other temperatures are unchecked, and many such glasses soften or crystallise below 600 K.", "cautions": ["Some of these results are doubtful; see the notes after them."], "at_300_k_w_per_m_k": 0.215, "along_x_y_and_z_at_300_k_w_per_m_k": [0.22, 0.221, 0.204], "by_temperature_w_per_m_k": {"100 K": 0.17, "150 K": 0.193, "200 K": 0.205, "250 K": 0.211, "300 K": 0.215, "400 K": 0.219, "500 K": 0.221, "600 K": 0.222}, "notes_on_the_results": {"cautions": ["In this cell, some interpolated modes away from Γ are imaginary, and are left out."]}}, "dielectric_response": {"method": "Perturbation theory in r²SCAN+rVV10 by our DFT code, on one shifted k-point, with the ions' part from the harmonic modes at Γ. One soft mode can dominate that part in a cell.", "known_error": "These weren't checked against measurements, and defect levels in a quenched cell's gap can inflate them. In 99 chalcogenide cells the electronic constant was a median 6% above that of a method in VASP, and the static one 9%. In this cell, the program warned that the k-points may be too few for this response.", "electronic_dielectric_constant": 8.99, "static_dielectric_constant": 24.8, "mean_born_charges_e": {"S": -2.22, "Sb": 2.82}}, "run_times": ["r²SCAN+rVV10 relaxation, perturbation theory with a field and Allen–Feldman sums in our DFT code (100 atoms): 724 s on 16 vCPUs (AMD EPYC)."]}